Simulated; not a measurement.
{"fragment": "H2O2", "formula": "H2O2", "covered_by": "CH2CHCH2*, 3 in the cell, or 2.7 a nm²", "face": "Mo(110)", "about": "Part of a network of reactions for the thermal atomic layer deposition of Mo on itself. The slab was cut from the crystal at rev-vdW-DF2's lattice (a = 3.149 Å), and is 6.7 Å thick, with its lowest 50% of atoms held. In rev-vdW-DF2's tests of this slab with Cl, CO and an adatom, a finer k-mesh than the energies' moved an energy of adsorption by up to 0.03 eV (1.5%), a wider cell (where the site was the same) by 0.02 eV (0.8%), and more held layers by 0.02 eV (0.9%), where the percentages are of those energies' mean size. ", "method": "Plane-wave PAW DFT in our DFT code. rev-vdW-DF2 made the structures and vibrations, from starts that learned potentials proposed, and r²SCAN+rVV10, optB88-vdW and RPBE are single points on those structures. optB88-vdW is close kin to rev-vdW-DF2, so their agreement shows little. RPBE has no dispersion, so it binds large fragments too weakly, to the slab and to each other. A star marks what is adsorbed. Energies are electronic, with no zero-point energy unless they say so. PET-MAD ran with D3 dispersion. The slab is Mo64, with its lowest 32 atoms held, in a cell of 1.12 nm² by 22.5 Å, with a dipole correction. Its k-mesh is 2×2 shifted for structures and 3×3 for energies, which are extrapolated from a Gaussian smearing of 0.2 eV. Each energy had a search for lower electronic states. rev-vdW-DF2's also tested for a magnet, and the other methods have spin only where it found one. In a bond or a structure the slab's atoms are marked (s) and the layer's (l), and z is from the slab's highest atom under the layer alone. Atoms count as bonded within 1.22 times the sum of their covalent radii plus 0.1 Å, and hollows of different stacking aren't told apart. The layer's copies are spectators, and whatever the equation names is added to them. Every structure has that same count, which stay whole on the slab but are arranged anew, and its energy is taken against the layer alone, as its own search arranged it, which needn't be the lowest way. What is added can squeeze the spectators into the rest of a small cell, which can cost more than on a wide face at this coverage. Only a metal atom that is added, bare or in a complex, may bond to spectators, and not if one of its ligands is their like. Any other bond to one counts as another species, and so as another step. Whether such a layer would form, or last at a process's temperature, isn't tested here.", "the_layer_alone_in_rev-vdW-DF2": {"copies_by_their_bonds": {"C to 1 Mo; C to 2 Mo; C to 3 Mo; H to 1 Mo (×2)": 2, "C to 1 Mo; C to 3 Mo (×2); H to 1 Mo (×2)": 1}}, "known_errors": ["Against 9 binding energies of H, O and small molecules on Ru, Rh and Ir, derived from measurements, the mean absolute error was 0.33 eV (29% of the mean size) in rev-vdW-DF2, 0.49 (43%) in r²SCAN+rVV10, 0.33 (29%) in optB88-vdW and 0.29 (25%) in RPBE. In rev-vdW-DF2, all of them were too strong. RPBE's error is mostly that of NH₃ and two alkanes, which it binds too weakly or not at all. In rev-vdW-DF2, 7 differences between them of over 0.2 eV (0.61 on average) were 25% off, and 100% had the right sign. So rev-vdW-DF2 missed our pass mark (0.2 eV and 25%, with differences under 50% off and 85% right in sign). Trends between faces are barely tested. No measured case had a halogen, a precursor or a large ligand, or was on Mo or a compound.", "That check is of clean faces. Among spectators only two values were checked, water's binding among O on Ru and CO's barrier to burning among O on Rh (with 0.44 of a layer, against the measured 0.5), and the mean absolute error was 0.18 eV (20% of the mean size) in rev-vdW-DF2, 0.33 (37%) in r²SCAN+rVV10, 0.18 (21%) in optB88-vdW and 0.27 (30%) in RPBE. These are too few for a pass.", "A lower arrangement may exist. A fragment that is no step's reactant has seldom had such a start.", "Of 161 random states and tops on covered faces, a search twice as long from another seed found one lower by over 0.1 eV for 29 (18%), by 1.12 eV at most, and only a higher one for 25. It found one for 1 of the 2 that had none.", "In 14 random cases with no spin in the narrower cells, VASP's r²SCAN+rVV10 gave the saddles' heights over their two ends within 0.008 eV of this program's on average (1.0% of their mean size), and 0.04 eV at worst."], "search": "The learned potential PET-MAD relaxed 72 starts, and then 48 changes to the lowest. Some were set aside, as it broke up (44 starts). Another learned potential relaxed the lowest again. DFT relaxed 4 of the proposed structures.", "outcome": "No minimum was found in which it and the layer both stay whole, with no bond between them that would count as another species. In rev-vdW-DF2 the lowest of the starts that broke gave 2 OH*.", "run_times": ["a search for a fragment's layers with the learned potential PET-MAD (128 atoms): 2,305 s on 16 vCPUs (AMD EPYC).", "anneals by molecular dynamics, and relaxations with a learned potential, and not DFT (88 atoms): 115 s on one shared H100.", "relaxations with a learned potential, and not DFT, 2 runs (88 to 92 atoms): 1 to 2 s each on one shared H100.", "rev-vdW-DF2 relaxation of a slab in our DFT code, 8 runs (88 to 92 atoms): 65 to 760 s each on 16 vCPUs (AMD EPYC, Intel Xeon).", "rev-vdW-DF2 single point on a slab in our DFT code, with a search for lower electronic states, 3 runs (88 atoms): 32 to 251 s each on 16 vCPUs (AMD EPYC).", "a search for a fragment's poses with the learned potential PET-MAD (68 atoms): 184 s on 16 vCPUs (AMD EPYC).", "a search for a fragment's poses among spectators with the learned potential PET-MAD (92 atoms): 551 s on 16 vCPUs (Intel Xeon).", "r²SCAN+rVV10 single point on a slab in our DFT code, with a search for lower electronic states (88 atoms): 117 s on 16 vCPUs (AMD EPYC).", "optB88-vdW single point on a slab in our DFT code, with a search for lower electronic states (88 atoms): 44 s on 16 vCPUs (AMD EPYC).", "RPBE single point on a slab in our DFT code, with a search for lower electronic states (88 atoms): 41 s on 16 vCPUs (AMD EPYC)."]}